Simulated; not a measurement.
{"formula": "Ti6Bi2P", "space_group": "P-62m", "property": "relaxed structure and formation energy", "method": {"name": "r²SCAN", "program": "dft", "known_error": "On compounds other than oxides and halides in our tests, it missed measured formation enthalpies by 0.06 eV per atom and volumes by 1.6% on average. Its competing phases and elements may have used any of our builds. Put on one zero, their energies agreed within 0.13 meV per atom in nine of ten, but about one magnetic run in fifty ended in another state."}, "notes": ["A learned potential took the relaxation's first steps, and DFT finished it. No distortion of lower symmetry was looked for, except any that an order of spins or orbitals brings, so the crystal may be unstable against one.", "The values with spin–orbit coupling rest on a further run, with no atom moved. All the others leave it out. In our tests on four compounds of Pb, formation energies lay 0.12 eV per atom below measured enthalpies on average without the coupling, and 0.03 below with it.", "The hull is built from a list of measured and predicted phases of these elements, in the same method. Most of those were relaxed by a learned potential and then loosely by DFT, which in a few left the potential's cell as it was.", "In our tests the cohesive energies of 22 transition metals missed by 0.4 eV per atom on average, and a compound carries its elements' errors in proportion.", "Without spin–orbit coupling, which lowers free atoms of Tl, Pb, Bi and Po, the cohesive energy is too high.", "The states at the Fermi level are averaged over about 0.1 eV.", "A label such as Ti1 counts that element's sites, in the structure's order.", "Our list of phases has no other structure of this formula, so none was compared."], "structure": {"cell": {"a": 7.226, "c": 3.621}, "sites": [["Ti", "3f", 0.232, 0, 0], ["Ti", "3g", 0.6388, 0, 0.5], ["Bi", "2c", "1/3", "2/3", 0], ["P", "1b", 0, 0, 0.5]], "relaxed_in": "r²SCAN", "before_relaxation": {"source": "a calculated one from the Open Quantum Materials Database", "space_group": "P-62m", "cell": {"a": 7.334, "c": 3.536}, "sites": [["Ti", "3f", 0.2341, 0, 0], ["Ti", "3g", 0.6456, 0, 0.5], ["Bi", "2c", "1/3", "2/3", 0], ["P", "1b", 0, 0, 0.5]]}}, "values": {"formation_energy_eV_per_atom": -0.555, "energy_above_hull_meV_per_atom": 0, "cohesive_energy_eV_per_atom": 4.56, "band_gap_eV": 0.0, "states_at_fermi_level_per_eV_per_atom": 0.91, "unenhanced_sommerfeld_coefficient_mJ_per_K2_per_mol_of_atoms": 2.15, "density_g_per_cm3": 7.46, "volume_Å3_per_atom": 18.2, "magnetic_order": "none", "formation_energy_with_spin_orbit_eV_per_atom": -0.534, "band_gap_with_spin_orbit_eV": 0.0, "states_at_fermi_level_with_spin_orbit_per_eV_per_atom": 0.91, "dimensions_of_bonding": 3, "is_polar": false, "nearest_neighbours_Å": {"Ti–P": 2.47, "Ti–Bi": 2.85}, "neighbours": {"Ti1": "2 P at 2.47 Å (94° apart), 2 Bi at 2.85 Å and 8 Ti (2 at 2.90, 4 at 2.92 and 2 at 3.45 Å)", "Ti2": "1 P at 2.61 Å, 6 Ti (4 at 2.92 and 2 at 3.45 Å) and 4 Bi at 2.94 Å", "Bi": "9 Ti (3 at 2.85 and 6 at 2.94 Å)", "P": "9 Ti (6 at 2.47 and 3 at 2.61 Å) [PTi₉ tricapped trigonal prism]"}, "shortest_distances_of_other_pairs_Å": {"Bi–Bi": 3.62}, "lowest_mixture_of_other_formulas": [{"formula": "Ti2Bi", "space_group": "I4/mmm", "share_of_atoms": 0.667, "formation_energy_eV_per_atom": -0.248, "structure_is_from": "the Materials Project"}, {"formula": "Ti2P", "space_group": "Pnma", "share_of_atoms": 0.333, "formation_energy_eV_per_atom": -1.165, "structure_is_from": "OQMD"}], "energy_above_that_mixture_meV_per_atom": -1}, "notes_on_the_results": {"notes": ["The formation energy is relative to ω-Ti (lower in r²SCAN than its usual form), rhombohedral Bi and black P (measured enthalpies usually start from red P or else from white P, which lies higher).", "The relaxed crystal is itself among the listed phases, one from OQMD.", "No lower state came from starting with parallel or opposed spins. The first, coarse run had moments, which died in the relaxation."]}, "run_times": {"relaxation_and_ground_state": ["The learned potential PET-MAD, first guess at the structure, which DFT may not use (9 atoms): 11 s on 4 vCPUs (Intel Xeon).", "r²SCAN single point, 10 runs (9 atoms): from 5 s (250 k-points, light settings) to 70 s (250 k-points, spin-polarised, light settings) on 4 vCPUs, summing to 3.9 min.", "r²SCAN single point, 2 runs (18 atoms, spin-polarised, light settings): 8 s (5×5×5 k-mesh) and 13 s (180 k-points) on 16 vCPUs (AMD EPYC).", "r²SCAN relaxation, 2 runs (9 atoms, 270 k-points, spin-polarised, 5 steps): 63 to 97 s each on 4 vCPUs (Intel Xeon).", "r²SCAN single point with band energies (9 atoms, 396 k-points, bands at 132 k-points): 49 s on 4 vCPUs (Intel Xeon Platinum 8488C).", "r²SCAN single point with density of states (9 atoms, 128 k-points, 1,024-point k-mesh for the density of states): 14 s on 4 vCPUs (AMD EPYC).", "r²SCAN+SOC single point with density of states (9 atoms, 128 k-points, 1,024-point k-mesh for the density of states): 20 s on 16 vCPUs (AMD EPYC).", "Together these used 42 vCPU-minutes."]}}